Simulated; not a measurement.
{"formula": "CoAl2F9", "space_group": "C2/m", "property": "orbital make-up of the electronic states", "method": {"name": "r²SCAN+U (U = 2.3 eV on Co), with Löwdin's projections of the states", "program": "our DFT code", "known_error": "In our tests on eleven compounds of Cr to Ni, VASP's U, which acts on other orbitals than our DFT code's, gave the d states 1 to 9 points more of the valence edge, in one made the lowest empty state another band's, and moved the d states' centre up by up to 0.4 eV and the anion's p down by up to 0.6 in the five where those were compared, while another choice of orbitals often changes a share by 10 to 60% of itself."}, "notes": ["Our DFT code projects the states on free atoms' orbitals, made orthogonal by Löwdin's method, and our own script averages over energy, so counts and shares are approximate.", "A shell's centre is the mean energy of the middle 80% of its filled states, over all its element's atoms, and its marks are the means around their 10% and 90% points. Its count includes its share of the bonds, so a formally empty shell has one too.", "What a shell has below the lowest energy that is counted, as in the 2s bands of N, O and F, is left out, so its count can be short.", "Energies are from the valence-band top, and states are counted down to −12 eV. A shell may have gaps between its marks, so its centre is a mean and needn't be a level. Weight in a distant band can pull a mark far out, and the centre too.", "The U lowers the filled states of the shell that it acts on and raises the empty ones, so these figures depend on its size.", "The shares of the highest filled and the lowest empty state are means over any states that are degenerate with them. Those within 0.3 eV can differ, since a flatter band nearby can outweigh that state.", "The rest of the states lies in shells that aren't named, such as most elements' outer s, or in no orbital, as between the atoms. Most metals' empty p shells aren't projected on, so their neighbours' counts and shares take in part of that weight.", "The remaining notes are on the crystal's structure and ground state.", "In our tests on five chlorides and bromides, the gap in r²SCAN with a U was up to 1.5 eV too narrow. We have tested no fluoride, whose gap may be several eV too narrow.", "r²SCAN+U can choose the wrong magnetic order, or give one to a crystal that really has none.", "With a U, an order of the d orbitals can distort a crystal far more than it really does."], "caution": "The crystal's structure or ground state is in some doubt; see the notes after the results.", "values": {"filled_shells": {"Co 3d": {"electrons_per_atom": 6.5, "centre_eV": -4.51, "lower_mark_eV": -7.0, "upper_mark_eV": -0.7}, "Al 3p": {"electrons_per_atom": 0.5, "centre_eV": -3.84, "lower_mark_eV": -5.5, "upper_mark_eV": -1.7}, "F 2p": {"electrons_per_atom": 5.7, "centre_eV": -2.34, "lower_mark_eV": -5.0, "upper_mark_eV": -0.8}}, "shares_within_0.3_eV_of_the_valence_band_top_percent": {"F 2p": 52, "Co 3d": 47}, "shares_within_0.3_eV_of_the_conduction_band_bottom_percent": {"Co 3d": 86, "F 2p": 13, "the rest": 1}, "shares_of_the_highest_filled_state_percent": {"F 2p": 53, "Co 3d": 47}, "shares_of_the_lowest_empty_state_percent": {"Co 3d": 84, "F 2p": 14, "the rest": 1}}, "structure": {"cell": {"a": 8.994, "b": 5.151, "c": 6.393, "beta": 90.1}, "sites": [["Co", "2a", 0, 0, 0], ["Al", "4i", 0.3335, 0, 0.3411], ["F", "2d", 0, 0.5, 0.5], ["F", "4f", 0.25, 0.25, 0.5], ["F", "4i", 0.1752, 0, 0.1724], ["F", "8j", 0.083, 0.254, 0.822]], "relaxed_in": "r²SCAN+U (U = 2.3 eV on Co)", "starting_structure": "a calculated one, made by putting other elements into a structure from the Materials Project or the Crystallography Open Database and relaxing it with the learned potential PET-OMat"}, "ground_state": {"method": "r²SCAN+U", "program": "our DFT code", "energy_above_hull_meV_per_atom": 34, "magnetic_order": "antiferromagnetic"}, "notes_on_the_results": {"notes": ["The remaining notes are on the crystal's structure and ground state.", "The crystal's structure is within 0.1 Å of space group P-3m1.", "The crystal's relaxation began in space group P-3m1 with 12 atoms in the primitive cell, and didn't keep that symmetry.", "The electrons with a U may settle in several states, and this is the lowest that a search found in this cell."]}, "run_times": {"this_property": ["Our DFT code, r²SCAN+U single point with density of states (24 atoms, 60 k-points, 693-point k-mesh for the density of states, spin-polarised): 75 s on 16 vCPUs (AMD EPYC)."]}}